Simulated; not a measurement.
{"formula": "Sr3PdZn2", "space_group": "Pnma", "property": "electric field gradients and quadrupole couplings", "method": {"name": "r²SCAN", "program": "our DFT code", "known_error": "In our tests on 74 crystals, 83 quadrupole couplings of various elements lay typically 10% from the measured ones, and within 25% four times in five, though small ones can be far off."}, "notes": ["The gradients are for atoms at rest. Vzz is the tensor's principal value of largest size. A coupling is the size of eQVzz/h, for the isotope's tabulated quadrupole moment Q (Stone, IAEA, INDC(NDS)-0833, 2021). A site's number counts its element's sites in the structure's order.", "The gradient at Pd is what is left of large parts that cancel. In our repeats of gradients over 0.3 × 10²¹ V/m² that passed our other checks, our DFT code's and VASP's sizes differed by over a quarter at 3 of 36 sites of Pd and 12 of 55 of Pt."], "caution": "Some of these results are doubtful; see the notes after them.", "structure": {"cell": {"a": 12.735, "b": 4.458, "c": 13.071}, "sites": [["Sr", "4c", 0.0584, 0.25, 0.1258], ["Sr", "4c", 0.2147, 0.25, 0.7972], ["Sr", "4c", 0.3857, 0.25, 0.0524], ["Pd", "4c", 0.1235, 0.25, 0.3682], ["Zn", "4c", 0.2922, 0.25, 0.4849], ["Zn", "4c", 0.4683, 0.25, 0.8149]], "relaxed_in": "r²SCAN", "starting_structure": "a calculated one from the Alexandria database"}, "values": {"sites": {"Sr1": {"Vzz_1e21_V_per_m2": -2.59, "asymmetry": 0.74, "isotope": "87Sr", "quadrupole_coupling_size_MHz": 19.1, "highest_NQR_line_MHz": 3.04}, "Sr2": {"Vzz_1e21_V_per_m2": 2.38, "asymmetry": 0.74, "isotope": "87Sr", "quadrupole_coupling_size_MHz": 17.5, "highest_NQR_line_MHz": 2.78}, "Sr3": {"Vzz_1e21_V_per_m2": 4.47, "asymmetry": 0.56, "isotope": "87Sr", "quadrupole_coupling_size_MHz": 33.0, "highest_NQR_line_MHz": 5.35}, "Pd": {"Vzz_1e21_V_per_m2": 5.1, "asymmetry": 0.37, "isotope": "105Pd", "quadrupole_coupling_size_MHz": 81.4, "highest_NQR_line_MHz": 23.8}, "Zn1": {"Vzz_1e21_V_per_m2": -4.42, "asymmetry": 0.43, "Vzz_axis": "towards a neighbouring Pd", "isotope": "67Zn", "quadrupole_coupling_size_MHz": 13.0, "highest_NQR_line_MHz": 3.78}, "Zn2": {"Vzz_1e21_V_per_m2": 4.74, "asymmetry": 0.87, "Vzz_axis": "at 89° to its shortest bond (to Pd)", "isotope": "67Zn", "quadrupole_coupling_size_MHz": 14.0, "highest_NQR_line_MHz": 3.78}}}, "ground_state": {"method": "r²SCAN", "program": "our DFT code", "energy_above_hull_meV_per_atom": 6, "magnetic_order": "none"}, "notes_on_the_results": {"notes": ["At Sr1, Sr2, Sr3 and Pd, a coarser mesh of k-points may change the gradient by up to a quarter, or by 0.04 × 10²¹ V/m² where it is small.", "Where the asymmetry is near 1, Vzz's sign and axis say little.", "The remaining notes are on the crystal's structure and ground state.", "No moments are counted, by the atomic spheres and the net moment, but the run that gives the ground state's energy is spin-polarised, which the real crystal may not be. Its spin density's absolute value adds up to 0.06 μB per atom. Other results here may be for a state without spin."]}, "run_times": {"this_property": ["Our DFT code, r²SCAN single point with electric field gradients, 2 runs (24 atoms): 30 s (126 k-points) and 34 s (264 k-points) on 16 vCPUs (AMD EPYC)."]}}